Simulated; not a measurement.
{"formula": "Sc2Fe5C4", "space_group": "Fmmm", "property": "magnetic moments under pressure", "method": {"name": "r²SCAN, from cells of slightly less and more volume with the shape and atoms relaxed, at 0 K", "program": "dft", "known_error": "In our tests of r²SCAN on three strongly magnetic metals, the net moment's fall with pressure was within 12% of the measured one in two of them, but three times too small in YFe₂, and in 29 crystals whose d ln m/d ln V was 1 or more, another meta-GGA found no magnetic order in half, and typically differed by a factor of two in the rest."}, "notes": ["The remaining notes are on the crystal's structure and ground state.", "r²SCAN puts the magnetic metals Cr, Fe and Co too low in energy beside many of their compounds, so one that has been made can seem unstable, most of all where that element is among its competing phases.", "r²SCAN can give a metal moments that are too large, or that the real one lacks, and can choose the wrong order."], "caution": "The crystal's structure or ground state is in some doubt; see the notes after the results.", "structure": {"cell": {"a": 4.783, "b": 9.418, "c": 9.988}, "sites": [["Sc", "8i", 0, 0, 0.3456], ["Fe", "4a", 0, 0, 0], ["Fe", "8e", 0.25, 0.25, 0], ["Fe", "8f", 0.25, 0.25, 0.25], ["C", "16m", 0, 0.1492, 0.1391]], "relaxed_in": "r²SCAN", "starting_structure": "a calculated one from the Open Quantum Materials Database"}, "values": {"log_moment_slope_with_log_volume": 2.29, "hydrostatic_bulk_modulus_GPa": 193}, "ground_state": {"method": "r²SCAN", "program": "dft", "energy_above_hull_meV_per_atom": 192, "magnetic_order": "ferrimagnetic", "kind_of_order_is_decided_in_this_method": false}, "notes_on_the_results": {"notes": ["With 2% less and more volume (steps of 0.02 in ln V), and the shape and atoms relaxed, in the same magnetic order, the pressure changes by +3.89 and −3.81 GPa, which is a bulk modulus of 193 GPa. Each 1% of volume changes a by 0.34%, b by 0.49% and c by 0.17%.", "The integral of the spin density's size, which is 0.74 μB per atom, changes by −4.91% when squeezed and by +4.25% when stretched, so d ln m/d ln V is 2.29. The net moment changes by −0.315 and +0.185 μB per formula unit.", "The remaining notes are on the crystal's structure and ground state.", "The magnetic order is undecided, since the lowest states are too close to rank with confidence."]}, "run_times": {"this_property": ["r²SCAN relaxation in a fixed cell, 8 runs (11 atoms, 864 k-points, spin-polarised): from 29 s to 85 s (both of those: 3 steps) on 16 vCPUs, summing to 5.6 min."]}}